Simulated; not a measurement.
{"series": "Ions by the loss of NH2 from W(NH2)ₙ, in the gas", "what_changes": "the number of NH2 ligands, n", "about": "These values are gathered from the members' own records, and the series may have further members that aren't given here. A pair of members is compared in the methods that have both. The methods disagree on it if two put it in opposite orders, each by more than any stated margin, and it's otherwise too close to tell if one is within that margin. Signs are counted likewise. A percentage is null where the mean size is within the margin. Agreement between methods doesn't show that they're right.", "quantities": [{"quantity": "the threshold at 0 K of dissociative attachment, with the electron on what is lost, in eV", "methods_and_checks": ["A threshold is the least energy that an electron has to bring for the parts at rest, with no barrier or resonance calculated, and a negative one means that the step gives out energy. Single points in PySCF, in a triple-zeta basis with diffuse functions (quadruple zeta for CCSD(T)), on ωB97X-D3(BJ) structures, with a shared spin–orbit shift and, unless the value is vertical, zero-point energy. A member may never have been made. Each ion has the lowest form that any start reached. Other isomers weren't searched for, and may lie lower. Thresholds of attachment aren't checked against measurements."], "members": [{"member": "e⁻ + W(NH2) → W + NH2⁻", "note": "The methods disagree on the spin of W(NH2): the sextet is lower in PBE0-D3(BJ) and r²SCAN-D4, by up to 0.19 eV. The relaxed W(NH2) is taken as the quartet in every method. The spin–orbit shift, which is only rough for a transition metal's ions, is 0.31 eV for this value. Its own record has more doubts.", "ωB97M-V": 3.3, "PBE0-D3(BJ)": 2.92, "r²SCAN-D4": 2.78, "B2GP-PLYP-D3(BJ)": 3.32, "CCSD(T)": 3.08}, {"member": "e⁻ + W(NH2)2 → W(NH2) + NH2⁻", "note": "The methods disagree on the spin of W(NH2)2: the triplet is lower in ωB97M-V, by up to 0.04 eV. The relaxed W(NH2)2 is taken as the quintet in every method. The methods disagree on the spin of W(NH2): the sextet is lower in PBE0-D3(BJ) and r²SCAN-D4, by up to 0.19 eV. The relaxed W(NH2) is taken as the quartet in every method.", "ωB97M-V": 3.17, "PBE0-D3(BJ)": 3.59, "r²SCAN-D4": 3.67, "B2GP-PLYP-D3(BJ)": 3.32, "CCSD(T)": 3.16}, {"member": "e⁻ + W(NH2)3 → W(NH2)2 + NH2⁻", "note": "The methods disagree on the spin of W(NH2)2: the triplet is lower in ωB97M-V, by up to 0.04 eV. The relaxed W(NH2)2 is taken as the quintet in every method.", "ωB97M-V": 3.51, "PBE0-D3(BJ)": 3.54, "r²SCAN-D4": 3.5, "B2GP-PLYP-D3(BJ)": 3.55, "CCSD(T)": 3.36}], "agreement": {"margin": 0.05, "all methods": {"on_each_member's_sign": {"agree": 3, "disagree": 0}, "on_each_pair's_order": {"agree": 1, "disagree": 2}}, "PBE0-D3(BJ) against ωB97M-V": {"on_each_member's_sign": {"agree": 3, "disagree": 0}, "on_each_pair's_order": {"agree": 1, "disagree": 1, "too_close_to_tell": 1}, "mean_difference": 0.0233, "mean_absolute_difference_as_percent_of_the_mean_size": 8.3, "mean_absolute_difference_in_changes_between_members_as_percent_of_their_mean_size": 235.3}, "r²SCAN-D4 against ωB97M-V": {"on_each_member's_sign": {"agree": 3, "disagree": 0}, "on_each_pair's_order": {"agree": 1, "disagree": 2}, "mean_difference": -0.01, "mean_absolute_difference_as_percent_of_the_mean_size": 10.3, "mean_absolute_difference_in_changes_between_members_as_percent_of_their_mean_size": 300.0}, "B2GP-PLYP-D3(BJ) against ωB97M-V": {"on_each_member's_sign": {"agree": 3, "disagree": 0}, "on_each_pair's_order": {"agree": 2, "disagree": 0, "too_close_to_tell": 1}, "mean_difference": 0.07, "mean_absolute_difference_as_percent_of_the_mean_size": 2.1, "mean_absolute_difference_in_changes_between_members_as_percent_of_their_mean_size": 38.2}, "CCSD(T) against ωB97M-V": {"on_each_member's_sign": {"agree": 3, "disagree": 0}, "on_each_pair's_order": {"agree": 2, "disagree": 1}, "mean_difference": -0.127, "mean_absolute_difference_as_percent_of_the_mean_size": 3.8, "mean_absolute_difference_in_changes_between_members_as_percent_of_their_mean_size": 61.8}}}, {"quantity": "the threshold at 0 K of dissociative ionisation, in eV", "methods_and_checks": ["A threshold is the least energy that an electron has to bring for the parts at rest, with no barrier or resonance calculated, and a negative one means that the step gives out energy. Single points in PySCF, in a triple-zeta basis with diffuse functions (quadruple zeta for CCSD(T)), on ωB97X-D3(BJ) structures, with a shared spin–orbit shift and, unless the value is vertical, zero-point energy. A member may never have been made. Each ion has the lowest form that any start reached. Other isomers weren't searched for, and may lie lower. The check that follows covers only the members that are marked as within it. On 16 measured thresholds of dissociative ionisation (of halomethanes, three hydrides and three carbonyls), ωB97M-V is off by a mean of 0.25 eV (2.1%), which passes the limit of 3% that was set beforehand, as do its trends."], "members": [{"member": "e⁻ + W(NH2) → W⁺ + NH2 + 2 e⁻", "note": "The methods disagree on the spin of W(NH2): the sextet is lower in PBE0-D3(BJ) and r²SCAN-D4, by up to 0.19 eV. The relaxed W(NH2) is taken as the quartet in every method.", "ωB97M-V": 11.54, "PBE0-D3(BJ)": 11.28, "r²SCAN-D4": 11.23, "B2GP-PLYP-D3(BJ)": 11.49, "CCSD(T)": 11.44}, {"member": "e⁻ + W(NH2)2 → W(NH2)⁺ + NH2 + 2 e⁻", "note": "The methods disagree on the spin of W(NH2)2: the triplet is lower in ωB97M-V, by up to 0.04 eV. The relaxed W(NH2)2 is taken as the quintet in every method.", "ωB97M-V": 10.82, "PBE0-D3(BJ)": 10.74, "r²SCAN-D4": 10.68, "B2GP-PLYP-D3(BJ)": 10.79, "CCSD(T)": 10.78}, {"member": "e⁻ + W(NH2)3 → W(NH2)2⁺ + NH2 + 2 e⁻", "ωB97M-V": 10.65, "PBE0-D3(BJ)": 10.56, "r²SCAN-D4": 10.41, "B2GP-PLYP-D3(BJ)": 10.61, "CCSD(T)": 10.63}], "agreement": {"margin": 0.05, "all methods": {"on_each_member's_sign": {"agree": 3, "disagree": 0}, "on_each_pair's_order": {"agree": 3, "disagree": 0}}, "PBE0-D3(BJ) against ωB97M-V": {"on_each_member's_sign": {"agree": 3, "disagree": 0}, "on_each_pair's_order": {"agree": 3, "disagree": 0}, "mean_difference": -0.143, "mean_absolute_difference_as_percent_of_the_mean_size": 1.3, "mean_absolute_difference_in_changes_between_members_as_percent_of_their_mean_size": 20.2}, "r²SCAN-D4 against ωB97M-V": {"on_each_member's_sign": {"agree": 3, "disagree": 0}, "on_each_pair's_order": {"agree": 3, "disagree": 0}, "mean_difference": -0.23, "mean_absolute_difference_as_percent_of_the_mean_size": 2.1, "mean_absolute_difference_in_changes_between_members_as_percent_of_their_mean_size": 19.1}, "B2GP-PLYP-D3(BJ) against ωB97M-V": {"on_each_member's_sign": {"agree": 3, "disagree": 0}, "on_each_pair's_order": {"agree": 3, "disagree": 0}, "mean_difference": -0.04, "mean_absolute_difference_as_percent_of_the_mean_size": 0.4, "mean_absolute_difference_in_changes_between_members_as_percent_of_their_mean_size": 2.2}, "CCSD(T) against ωB97M-V": {"on_each_member's_sign": {"agree": 3, "disagree": 0}, "on_each_pair's_order": {"agree": 3, "disagree": 0}, "mean_difference": -0.0533, "mean_absolute_difference_as_percent_of_the_mean_size": 0.5, "mean_absolute_difference_in_changes_between_members_as_percent_of_their_mean_size": 9.0}}}, {"quantity": "the threshold at 0 K of dissociative attachment, with the electron on what remains, in eV", "methods_and_checks": ["A threshold is the least energy that an electron has to bring for the parts at rest, with no barrier or resonance calculated, and a negative one means that the step gives out energy. Single points in PySCF, in a triple-zeta basis with diffuse functions (quadruple zeta for CCSD(T)), on ωB97X-D3(BJ) structures, with a shared spin–orbit shift and, unless the value is vertical, zero-point energy. A member may never have been made. Each ion has the lowest form that any start reached. Other isomers weren't searched for, and may lie lower. Thresholds of attachment aren't checked against measurements."], "members": [{"member": "e⁻ + W(NH2) → W⁻ + NH2", "note": "The methods disagree on the spin of W(NH2): the sextet is lower in PBE0-D3(BJ) and r²SCAN-D4, by up to 0.19 eV. The relaxed W(NH2) is taken as the quartet in every method.", "ωB97M-V": 2.91, "PBE0-D3(BJ)": 2.7, "r²SCAN-D4": 2.62, "B2GP-PLYP-D3(BJ)": 2.95, "CCSD(T)": 2.71}, {"member": "e⁻ + W(NH2)2 → W(NH2)⁻ + NH2", "note": "The methods disagree on the spin of W(NH2)2: the triplet is lower in ωB97M-V, by up to 0.04 eV. The relaxed W(NH2)2 is taken as the quintet in every method.", "ωB97M-V": 3.32, "PBE0-D3(BJ)": 3.53, "r²SCAN-D4": 3.5, "B2GP-PLYP-D3(BJ)": 3.51, "CCSD(T)": 3.29}, {"member": "e⁻ + W(NH2)3 → W(NH2)2⁻ + NH2", "ωB97M-V": 3.35, "PBE0-D3(BJ)": 3.55, "r²SCAN-D4": 3.57, "B2GP-PLYP-D3(BJ)": 3.46, "CCSD(T)": 3.24}], "agreement": {"margin": 0.05, "all methods": {"on_each_member's_sign": {"agree": 3, "disagree": 0}, "on_each_pair's_order": {"agree": 2, "disagree": 0, "too_close_to_tell": 1}}, "PBE0-D3(BJ) against ωB97M-V": {"on_each_member's_sign": {"agree": 3, "disagree": 0}, "on_each_pair's_order": {"agree": 2, "disagree": 0, "too_close_to_tell": 1}, "mean_difference": 0.0667, "mean_absolute_difference_as_percent_of_the_mean_size": 6.5, "mean_absolute_difference_in_changes_between_members_as_percent_of_their_mean_size": 95.5}, "r²SCAN-D4 against ωB97M-V": {"on_each_member's_sign": {"agree": 3, "disagree": 0}, "on_each_pair's_order": {"agree": 2, "disagree": 0, "too_close_to_tell": 1}, "mean_difference": 0.0367, "mean_absolute_difference_as_percent_of_the_mean_size": 7.2, "mean_absolute_difference_in_changes_between_members_as_percent_of_their_mean_size": 115.9}, "B2GP-PLYP-D3(BJ) against ωB97M-V": {"on_each_member's_sign": {"agree": 3, "disagree": 0}, "on_each_pair's_order": {"agree": 2, "disagree": 0, "too_close_to_tell": 1}, "mean_difference": 0.113, "mean_absolute_difference_as_percent_of_the_mean_size": 3.5, "mean_absolute_difference_in_changes_between_members_as_percent_of_their_mean_size": 34.1}, "CCSD(T) against ωB97M-V": {"on_each_member's_sign": {"agree": 3, "disagree": 0}, "on_each_pair's_order": {"agree": 2, "disagree": 0, "too_close_to_tell": 1}, "mean_difference": -0.113, "mean_absolute_difference_as_percent_of_the_mean_size": 3.5, "mean_absolute_difference_in_changes_between_members_as_percent_of_their_mean_size": 38.6}}}]}